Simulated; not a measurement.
{"formula": "Zr4CN3", "space_group": "Pm-3m", "property": "vacancy", "of": {"defect": "C vacancy", "charge": 0}, "method": {"name": "r²SCAN supercell, relaxed in a fixed cell", "program": "dft", "known_error": "In 25 pure metals the vacancy's energy was 0.3 eV from the measured one on average and up to 1.1 eV off; no alloy or metallic compound was checked, and of magnetic compounds only two oxides, whose O vacancies were 0.3 and 0.9 eV too high."}, "notes": ["It is in a supercell of 72 atoms that repeats every 10.3 Å.", "In the compound the chemical potential of C is at most its element's, and wherever it is lower, the vacancy costs less by as much."], "caution": "Some of these results are doubtful; see the notes after them.", "values": {"formation_energy_with_its_atom_put_in_its_element_eV": 1.35, "the_same_with_no_atom_moved_eV": 1.73, "element_as": "graphite (space group P6_3/mmc)", "change_of_net_moment_muB": 0.0}, "structure": {"cell": {"a": 4.617}, "sites": [["Zr", "1a", 0, 0, 0], ["Zr", "3c", 0, 0.5, 0.5], ["C", "1b", 0.5, 0.5, 0.5], ["N", "3d", 0.5, 0, 0]], "relaxed_in": "r²SCAN", "starting_structure": "a calculated one from the Alexandria database"}, "ground_state": {"method": "r²SCAN", "program": "dft", "energy_above_hull_meV_per_atom": 5, "magnetic_order": "none"}, "notes_on_the_results": {"notes": ["The energy with no atom moved is rough, since it adds the gain by relaxing as found on the relaxation's coarser k-points.", "Relaxing moves the nearest atoms: 6 Zr by 0.06 Å outwards.", "The final run's finer k-points raised the vacancy's energy by 0.08 eV, which is included. A learned potential (PET-OMat) gave DFT its first guess, and found no other low minimum by pushing the atoms around this vacancy."]}, "run_times": {"this_property": ["The learned potential PET-OMat, relaxations of a supercell with a vacancy (71 atoms, 1 defect position): 26 s on 16 vCPUs (AMD EPYC).", "r²SCAN relaxation in a fixed cell, 2 runs (3×3×3 k-mesh, 5 steps): 16 s (72 atoms) and 42 s (71 atoms) on 16 vCPUs (Intel Xeon).", "r²SCAN single point, 4 runs (71 atoms): from 22 s (3×3×3 k-mesh) to 1.8 min (162 k-points) on 16 vCPUs (Intel Xeon), summing to 3.5 min.", "r²SCAN single point, 2 runs (8 atoms): 12 s (1,458 k-points) and 25 s (243 k-points) on 4 vCPUs (Intel Xeon).", "Together these used 82 vCPU-minutes.", "Its runs, timed or not, include those on the perfect crystal, but not any shared ones behind its element's energy."]}}